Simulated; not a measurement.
{"property": "core-level binding energies and their shifts (XPS)", "surface": "bare rutile TiO₂(110)", "species": "What this step leaves on the surface.", "step": "Dissociative adsorption, on bare rutile TiO₂(110): NH₃ dissociates at a bond to H", "equation": "NH₃ → NH₂* + H*", "notation": "A star marks what is bound to the surface.", "molecules": ["NH₃, ammonia"], "structure_from": "r²SCAN+rVV10 in our DFT code relaxed it, after a search with a learned potential. In that functional the step's energy is -0.68 eV, where a negative one is downhill. That doesn't show that the step occurs, and the product may have lower forms.", "series": ["Core levels after a step on several surfaces: NH₃ dissociates at a bond to H, changing the surface", "Core levels after a step on bare rutile TiO₂(110): HY dissociates at a bond to H, changing the molecule HY"], "slab": "The slab was cut from the bulk crystal, with 3 trilayers, of which the lowest is held. Its back has split water, which stands in for the crystal below. Here its cell has 78 O, 36 Ti, 15 H and N in all, on 1.15 nm², which makes 0.87 of the added species per nm². Binding on this face swings with the number of layers. On the bare slab, split water is bound about 0.1 eV (8%) more strongly than the mean for six and seven layers, and NH₃ within 2% of it. The slab's highest filled level lies in its lower half, about 0.3 eV inside the upper half's gap.", "definition": "A binding energy is the energy that takes one electron out of that atom's core shell, with the other electrons relaxed and the nuclei held, as in the main line of an X-ray photoelectron spectrum (XPS). It counts from the clean face's vacuum level, with the substrate's own lines held where they are on the clean face, as spectra are aligned in practice. A measured spectrum counts from the sample's Fermi level, and so lies several eV lower, so it's the distances between the lines here, the substrate's included, that compare with one. A shift is this line less the other, so that a positive one is a higher binding energy. Its initial-state part is the change in the depth of the shell's Kohn–Sham level without a hole, and its final-state part is the rest, which is negative where the hole is better screened. Satellites, multiplets and vibrations are left out.", "method": "Plane-wave PAW DFT in VASP 6.6.1, in r²SCAN, HSE06 and PBEsol, all on that one structure, with a cutoff of 450 eV, real-space projectors, Gaussian smearing of 0.05 eV, a shifted 2×2 mesh, and the Coulomb kernel cut off across the vacuum. The PAW files are O, Ti_sv, H and N_GW. Each energy is the difference of two self-consistent total energies, with and without the hole (ΔSCF). The hole is spherical and has no spin, and the rest of the core is frozen. The runs have no spin. The electron leaves the slab. Our own classical correction turns the thin slab, with a hole in every cell, into a thick solid with one hole. It treats the hole as a charge in a layered dielectric (after Komsa and Pasquarello, Phys. Rev. Lett. 110, 095505, 2013), whose permittivity is the slab's own answer to a field in r²SCAN. With a hole the bands' fillings are held, with few or no empty bands, so VASP's warnings of too few bands and of their order are expected. The energy is minimised until a step gains under 3 meV, or for at most 16 steps (twice, if those still gain over 30), in PBEsol from the ground state's orbitals, and then in each other functional from the last one's. That aims at the state which grows out of the ground state, though where the hole pulls an empty level down, electrons can drift into it. HSE06 took one point of that mesh, plus r²SCAN's change from there to the whole mesh. Charges are Bader's, from critic2, and count the hole's own. They're only a rough guide to a shift, since a hole makes its atom's basin swell, and the border between two atoms of one element moves easily. So a species' gain of Bader electrons overstates what the hole draws from the slab, most of all where its atom is bonded to the surface. A bond here is a distance within about 0.4 Å of the sum of two covalent radii.", "scale": "The calculation gives only differences, so each functional is made to match one measured line of each element, which no shift depends on: N 1s at 405.52 eV in NH3 gas (as given by Jana and Herbert, 2023); Ti 2p3/2 at 453.8 eV from the Fermi level in titanium (as given by the X-Ray Data Booklet), with HSE06 made to match r²SCAN on TiCl4 gas instead; O 1s at 539.9 eV in H2O gas (as given by Ozaki et al., 2016). ", "known_errors": "Our lab check was on OH, water and small molecules on oxides, half of them on TiO₂. r²SCAN missed 14 measured shifts between two lines of one element in one sample by 0.30 eV on average, or 11% of their mean size (HSE06 by 0.31 eV and PBEsol by 0.29 eV), and by 1.1 at most, and had the right sign in 14 of the 14 of 0.2 eV or more. It missed 4 distances between lines of unlike elements by 0.34 eV on average, or 0.16% (HSE06 by 0.26 eV and PBEsol by 0.53 eV), and by 0.5 at most. That met our own marks. A transition metal's own line in a compound is less sure: r²SCAN missed 6 measured shifts of Ti, Cr, Fe and Co between gases by 0.45 eV on average, or 18% (HSE06 by 0.30 eV). The scale of Ti is set in a metallic crystal, and carries over to other materials less well. On such scales r²SCAN's binding energies of gases were off from measurements by -0.1 to +0.1 eV for Sn, -1.2 to -0.3 eV for Ti, -1.1 to -0.3 eV for Cr, +0.3 to +0.4 eV for Fe and +0.2 to +0.9 eV for Co (at most 0.3%), and no other element was tested. A distance between such a line and another element's has that error too, and shifts between like compounds should be surer. On the molecules by which we chose the PAW files, r²SCAN's shifts differed on average from those of all-electron PySCF, whose whole core relaxes, by 0.04 eV for N (1%; 8 molecules; 0.02 eV in the final-state part alone), 0.09 eV for Ti (3%; 3 molecules; 0.10 eV in the final-state part alone) and 0.03 eV for O (2%; 8 molecules; 0.05 eV in the final-state part alone). In tests on a few insulators and semiconductors, a line moved by 0.03 eV on average and 0.16 at most with the holes twice as far apart, at the same coverage (21 holes, in PBEsol); by 0.03 eV on average and 0.10 at most with a thicker slab (9 holes, in PBEsol); by 0.01 eV on average and 0.08 at most with a finer k-mesh (15 holes, in PBEsol); by 0.03 eV on average and 0.13 at most with a cutoff of 600 eV and exact projectors (9 holes, in r²SCAN). Between our thin slabs of one compound, the distance of the substrate's own lines from each other varies by up to about 0.4 eV (0.7 in SrTiO₃). No shift of a surface species from a free molecule was checked against measurements, and such a one also has the error of the face's vacuum level. The lines are for this coverage, and include the field of the species in the other cells. In three PBEsol tests outside metals, a quarter of the coverage moved a line by 0.14 to 0.37 eV, or 14 to 27% of the species' change to the vacuum level. A line also depends on its structure: bonds 0.02 Å shorter moved one molecule's Hf 4f by 0.22 eV.", "substrate": {"about": "Its own lines are of a hole on one atom near the clean slab's middle, which is only 4 Å under its outermost atoms, moved by their initial-state shifts to the mean of that element's atoms there.", "binding_energy_eV": {"Ti 2p3/2": {"r²SCAN": 463.75, "HSE06": 464.07, "PBEsol": 463.3}, "O 1s": {"r²SCAN": 536.06, "HSE06": 536.14, "PBEsol": 536.12}}, "standard_deviation_of_those_atoms'_levels_in_r²SCAN_eV": {"Ti": 0.2, "O": 0.26}, "electronic_permittivity_in_the_slab's_middle_in_r²SCAN": 6.1, "change_of_the_vacuum_level_from_the_clean_face's_in_r²SCAN_eV": -0.6}, "lines": [{"line": "N 1s", "atom": "N1", "which_is": "N in NH2, bonded to 2 H, and to Ti of the surface", "atoms_like_it_with_itself": 1, "bond_lengths_ang": {"H": [1.01, 1.01], "surface Ti": [1.92]}, "hydrogen_bonds": ["accepted from O, 2.00 Å from the H"], "height_over_the_clean_face's_outermost_heavy_atom_ang": 0.9, "binding_energy_eV": {"r²SCAN": 403.52, "HSE06": 403.6, "PBEsol": 403.54}, "shifts": [{"from": "free NH3's N bonded to 3 H", "eV": {"r²SCAN": -2.0, "HSE06": -1.92, "PBEsol": -1.98}, "initial-state_part_in_r²SCAN_eV": 1.32, "final-state_part_in_r²SCAN_eV": -3.32}], "in_r²SCAN": {"bader_charge_without_and_with_the_hole_e": [-1.28, -1.23], "species'_gain_of_bader_electrons_with_the_hole": 0.42, "correction_for_the_hole's_images_already_included_eV": 2.77}}, {"line": "Ti 2p3/2", "atom": "Ti2", "which_is": "surface Ti bonded to 5 O, and to N of the species", "atoms_like_it_with_itself": 1, "bond_lengths_ang": {"O": [1.95, 1.96, 1.97, 1.98, 2.27], "species N": [1.92]}, "height_over_the_clean_face's_outermost_heavy_atom_ang": -1.0, "doubt": "Its energy was slow to settle, probably as electrons drifted into a level that the hole pulls down. So every functional's value may include some or all of that transfer, and a measured line may be split, or lie higher. ", "binding_energy_eV": {"r²SCAN": 463.82, "HSE06": 464.06, "PBEsol": 463.4}, "shifts": [{"from": "the substrate's own line", "eV": {"r²SCAN": 0.08, "HSE06": -0.02, "PBEsol": 0.1}, "initial-state_part_in_r²SCAN_eV": -0.08, "final-state_part_in_r²SCAN_eV": 0.16}], "in_r²SCAN": {"bader_charge_without_and_with_the_hole_e": [2.29, 2.07], "correction_for_the_hole's_images_already_included_eV": 2.55}}, {"line": "O 1s", "atom": "O3", "which_is": "surface O bonded to H and 2 Ti", "atoms_like_it_with_itself": 1, "bond_lengths_ang": {"H": [0.99], "Ti": [2.01, 2.01]}, "hydrogen_bonds": ["donated to N, 2.00 Å from the H"], "height_over_the_clean_face's_outermost_heavy_atom_ang": 0.0, "binding_energy_eV": {"r²SCAN": 536.9, "HSE06": 536.98, "PBEsol": 536.86}, "shifts": [{"from": "the substrate's own line", "eV": {"r²SCAN": 0.84, "HSE06": 0.84, "PBEsol": 0.75}, "initial-state_part_in_r²SCAN_eV": -0.16, "final-state_part_in_r²SCAN_eV": 1.0}], "in_r²SCAN": {"bader_charge_without_and_with_the_hole_e": [-1.3, -0.83], "correction_for_the_hole's_images_already_included_eV": 2.59}}], "agreement_of_the_functionals": {"shifts_whose_sign_they_agree_on": 2, "shifts_whose_sign_they_disagree_on": 0, "other_shifts_within_0.1_eV_of_zero_in_one_or_more": 1, "their_mean_span": "0.10 eV, or 10% of the shifts' mean size"}, "clean_face's_top_atoms'_binding_energies_in_r²SCAN_eV": ["O bonded to 2 Ti, 0.0 Å deep: 535.33", "Ti bonded to 6 O, 1.1 Å deep: 463.20", "O bonded to 3 Ti, 1.1 Å deep: 536.12", "Ti bonded to 5 O, 1.4 Å deep: 463.79", "O bonded to 3 Ti, 2.6 Å deep: 535.43"], "structure": {"about": "In Å, with z along the outward normal. The atoms with lines are numbered, and the rest of the species and the slab's nearest atoms follow.", "cell_ang": [[10.972, 0.0, 0.0], [3.312, 10.46, 0.0], [0.0, 0.0, 22.0]], "atoms": ["N1 0.00 0.00 0.00", "Ti2 -0.19 0.21 -1.90", "O3 1.62 -2.27 -0.89", "H 0.63 0.59 0.53", "H -0.78 -0.27 0.59", "H 1.13 -1.61 -0.33", "O 1.75 0.16 -2.12", "O -0.73 -1.66 -2.13", "O -2.16 0.35 -2.01", "O 0.27 2.13 -2.04", "Ti 2.98 -1.44 -2.10", "Ti 0.42 -3.31 -2.11", "O -0.23 0.27 -4.16", "O 1.72 -2.40 -3.48", "O 4.05 -3.11 -2.02", "O 1.69 -4.84 -2.02", "O 4.06 -0.60 -0.95", "O -0.70 -4.09 -0.95", "Ti -2.61 -1.47 -2.39", "Ti 2.13 2.02 -2.39", "O -2.14 2.86 -0.92"]}, "run_times": ["the ground state of a slab in VASP, in PBEsol and then r²SCAN, with its answer to a field (130 atoms): 1,004 s on 16 vCPUs (Intel Xeon).", "the ground state of a slab in VASP, in PBEsol and then r²SCAN and then HSE06 (130 atoms): 3,015 s on 16 vCPUs (Intel Xeon).", "a core hole of a slab in VASP, in PBEsol and then r²SCAN, 3 runs (130 atoms): 569 to 922 s each on 16 vCPUs (AMD EPYC, Intel Xeon).", "a core hole of a slab in VASP, in PBEsol and then r²SCAN and then HSE06, 3 runs (130 atoms): 1,756 to 2,350 s each on 16 vCPUs (Intel Xeon)."]}